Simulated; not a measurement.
{"material": "amorphous La₂Hf₂O₇", "nominal_atomic_percent": {"Hf": 18.18, "La": 18.18, "O": 63.64}, "how_its_cells_were_made": "The learned potential PET-MAD-S 1.6 cooled 6 melts of about 99 atoms (starting temperature 4400 to 4500 K) at 96 to 300 K/ps, with its pressure corrected to DFT's, to 45% of their starting temperature, and then to 300 K in a few ps. VASP, in r²SCAN+rVV10 without spin, then relaxed each glass's atoms and volume at 0 K. Springs kept the hot anions from pairing. So fast a quench leaves more disorder than a real glass has, and the composition may really crystallise or unmix.", "cell": "Number 4 of 6. One cell's values scatter about the glass's.", "atoms_in_the_cell": {"Hf": 18, "La": 18, "O": 63}, "structure": {"method": "A learned potential's quench, last relaxed in r²SCAN+rVV10 by our DFT code.", "cubic_cell_side_angstrom": 11.33, "positions_angstrom": {"Hf": [[4.83, 2.99, 1.28], [2.43, 0.94, 10.11], [3.82, 0.29, 6.75], [5.02, 6.0, 9.99], [8.91, 8.57, 6.02], [2.09, 6.59, 8.58], [2.4, 4.66, 11.23], [2.58, 3.25, 4.97], [9.29, 0.49, 3.85], [0.55, 8.77, 3.53], [2.95, 5.75, 2.99], [5.14, 7.83, 1.79], [7.7, 7.75, 11.08], [1.94, 3.34, 8.13], [8.51, 2.81, 6.27], [1.89, 8.87, 6.43], [8.14, 8.6, 2.89], [7.75, 4.08, 0.44]], "La": [[2.86, 11.14, 3.07], [5.28, 4.52, 6.43], [2.37, 8.72, 11.29], [10.92, 6.48, 0.88], [6.06, 1.31, 4.41], [10.52, 1.94, 10.0], [11.31, 0.81, 6.4], [0.05, 2.98, 2.65], [6.24, 11.17, 1.01], [5.27, 8.74, 5.17], [8.4, 5.42, 8.56], [8.02, 11.15, 8.08], [5.62, 2.03, 9.38], [10.31, 8.75, 9.12], [5.27, 9.37, 8.96], [7.7, 5.16, 3.58], [0.06, 5.69, 5.98], [10.56, 10.55, 0.91]], "O": [[1.37, 4.71, 4.09], [7.16, 7.03, 1.83], [0.91, 0.64, 11.32], [7.01, 5.63, 10.71], [7.12, 9.09, 6.69], [4.67, 4.23, 10.96], [0.68, 4.45, 0.96], [6.4, 11.28, 10.06], [10.05, 1.25, 2.05], [7.02, 3.28, 7.69], [1.9, 10.96, 6.55], [6.96, 3.47, 5.0], [4.0, 1.61, 11.2], [9.96, 2.28, 4.68], [9.13, 4.59, 1.85], [6.31, 4.15, 2.05], [1.47, 6.39, 10.62], [8.16, 9.37, 0.93], [5.62, 0.22, 7.58], [9.37, 6.83, 10.44], [9.27, 4.66, 6.23], [2.36, 6.89, 6.58], [1.84, 1.85, 3.71], [6.67, 2.36, 0.23], [4.04, 4.53, 4.3], [0.02, 8.13, 5.45], [3.73, 7.53, 9.4], [8.72, 9.83, 4.34], [1.35, 7.04, 2.69], [1.03, 2.95, 6.31], [5.96, 5.97, 8.24], [9.71, 11.1, 9.98], [7.59, 0.49, 2.8], [10.14, 8.2, 2.5], [1.33, 9.83, 1.95], [3.14, 4.03, 1.79], [3.22, 10.47, 9.84], [3.45, 1.76, 8.34], [0.05, 8.67, 11.16], [1.74, 3.1, 10.21], [8.96, 3.74, 10.24], [9.5, 1.82, 7.77], [9.83, 10.06, 7.08], [4.19, 9.55, 1.39], [4.09, 2.0, 5.66], [8.06, 0.86, 5.62], [0.72, 5.07, 8.13], [3.65, 6.52, 1.05], [4.45, 7.07, 3.54], [9.53, 7.17, 7.36], [4.8, 1.3, 2.42], [8.02, 7.3, 4.54], [7.71, 8.79, 9.42], [4.52, 10.9, 4.89], [3.17, 4.16, 6.78], [1.17, 8.43, 8.36], [11.1, 10.78, 4.02], [3.88, 9.37, 6.99], [6.18, 9.2, 3.02], [5.65, 7.84, 11.02], [0.92, 1.45, 8.55], [3.25, 4.99, 9.19], [2.36, 9.13, 4.46]]}}, "density": {"method": "The volume that VASP's r²SCAN+rVV10 gave after the learned potential's quench.", "known_error": "It was 4% from the measured density (root mean square) in 45 oxide glasses and dense films.", "g_per_cm3": 7.67}, "thermal_conductivity": {"method": "Calculated by the harmonic theory of Allen and Feldman, in r²SCAN+rVV10 without spin, by our plane-wave PAW DFT code. That relaxed the cell's atoms again at its volume, to 0.003 eV/Å, and found its force constants by perturbation theory, at 500 eV and Γ. They were interpolated to 4×4×4 wavevectors, with the long-ranged forces of the Born charges. A mode's diffusivity sums its couplings to the others by the heat flux, and we gave that sum's delta function a Gaussian's standard deviation of 0.95 meV, which is four spacings of the lower half of the modes. The modes have Bose–Einstein statistics, and the structure is frozen at every temperature. Anharmonicity, the long free paths of sound waves, any electrons' heat and a film's interfaces are left out.", "known_error": "It usually reads low, and it failed its check on films. For about 55 bulk oxide glasses at room temperature, it gave a median 0.8 of the measured value, and 0.65 to 1.1 for eight in ten. About a quarter of those were measured as diffusivities, which we multiplied by our own heat capacities. For 19 oxide and nitride films the median was 0.8 too, but that range was 0.5 to 1.6, and it predicted the changes between one laboratory's films no better than assuming none. In–Zn and In–Ga–Zn oxides read 0.45 to 0.75, and no oxide of Hf or Zr could be checked. Other temperatures are nearly unchecked, and the cold values can be much lower still, as Si₃N₄'s was at 100 K.", "at_300_k_w_per_m_k": 0.755, "along_x_y_and_z_at_300_k_w_per_m_k": [0.782, 0.717, 0.765], "by_temperature_w_per_m_k": {"100 K": 0.413, "150 K": 0.55, "200 K": 0.646, "250 K": 0.711, "300 K": 0.755, "400 K": 0.808, "500 K": 0.836, "600 K": 0.852}}, "dielectric_response": {"method": "Perturbation theory in r²SCAN+rVV10 by our DFT code, on a shifted 2×2×2 mesh, with the ions' part from the harmonic modes at Γ. One soft mode can dominate that part in a cell.", "known_error": "These weren't themselves checked against measurements. In 356 oxide cells both constants were a median 2% above those of a method in VASP, whose static constant erred by about 25% against measured oxides. That one was 1.6 to 1.8 times too high for five of nine films with much La or Zr, and only 0.4 to 0.6 of the four highest measured constants, those of Nb₂O₅, SrTa₂O₆, LaLuO₃ and a bismuth borate.", "electronic_dielectric_constant": 4.25, "static_dielectric_constant": 23.5, "mean_born_charges_e": {"Hf": 4.77, "La": 4.21, "O": -2.56}}, "notes_on_the_results": {"remarks": ["1 of the 6 melts showed Bragg peaks at first, and ended amorphous only when cooled again, faster."]}, "run_times": ["r²SCAN+rVV10 relaxation, perturbation theory with a field and Allen–Feldman sums in our DFT code (99 atoms): 887 s on 16 vCPUs (AMD EPYC)."]}